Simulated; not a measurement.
{"formula": "Y3Pd4Ge4", "space_group": "Immm", "property": "plasma frequency and Fermi velocity", "method": {"name": "r²SCAN", "program": "The DFT code and BoltzTraP2 26.3.1", "known_error": "In our tests on 28 metals, its plasma frequencies missed the measured ones by 13% in the median and were mostly too high, most of all in the magnets Fe and FeSn, at 1.7 and 2.6 times the measured."}, "notes": ["BoltzTraP2 interpolated the bands from 1208 irreducible k-points. The sums over the Fermi surface are at 300 K, without spin–orbit coupling. The plasma frequency is Drude's, unscreened. All electrons are taken to have one mean free path λ, which isn't calculated. Correlations that make electrons heavier are left out."], "structure": {"cell": {"a": 3.947, "b": 4.287, "c": 25.172}, "sites": [["Y", "2a", 0, 0, 0], ["Y", "4j", 0.5, 0, 0.3543], ["Pd", "4i", 0, 0, 0.2523], ["Pd", "4j", 0.5, 0, 0.0952], ["Ge", "4i", 0, 0, 0.4512], ["Ge", "4j", 0.5, 0, 0.1921]], "relaxed_in": "r²SCAN", "starting_structure": "a calculated one from the Alexandria database"}, "values": {"plasma_frequency_eV": 4.02, "rms_fermi_velocity_1e5_m_per_s": 4.74, "resistivity_times_mean_free_path_1e-16_ohm_m2": 15.2, "lowest_plasma_frequency_eV": 3.77, "highest_plasma_frequency_eV": 4.36, "resistivity_times_mean_free_path_along_best_axis_1e-16_ohm_m2": 12.1, "resistivity_times_mean_free_path_along_worst_axis_1e-16_ohm_m2": 19.5}, "ground_state": {"method": "r²SCAN", "program": "dft", "energy_above_hull_meV_per_atom": 34, "magnetic_order": "none"}, "notes_on_the_results": {"notes": ["The plasma frequency is 4.36 eV along a, 3.90 along b and 3.77 along c, with a root mean square of 4.02. On their own k-mesh, these sums have 0.53 states per eV and atom at the Fermi level.", "The resistivity times λ is 12.1 × 10⁻¹⁶ Ω m² along a, 15.7 along b and 19.5 along c, with a harmonic mean of 15.2.", "The remaining notes are on the crystal's structure and ground state.", "The crystal lies 34 meV per atom above another structure of this formula, one built by analogy with a form of Ho₃Pd₄Ge₄, in space group Immm too but with its atoms arranged differently."]}, "run_times": {"this_property": ["r²SCAN single point with band energies, 7 runs (11 atoms, 200 k-points): from 15 s (bands at 82 k-points) to 56 s (bands at 1,208 k-points) on 16 vCPUs, summing to 3.2 min.", "BoltzTraP2, band interpolation and Boltzmann transport, 4 runs (11 atoms, 10 bands): from 4 s (82 irreducible k-points) to 12 s (1,208 irreducible k-points) on 4 vCPUs (Intel Xeon), summing to 27 s.", "Together these used 53 vCPU-minutes."]}}